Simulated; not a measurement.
{"reaction": "AlH2(hmds) → AlH2 + hmds", "what": "Loss of hmds from (bis(trimethylsilyl)amido)dihydridoaluminium as a radical, in the gas", "ligands": {"hmds": "bis(trimethylsilyl)amido"}, "about": "Each species is calculated as one uncharged molecule in vacuum, in its lowest form found, whatever its form in a real solid, liquid or vapour. Molecules are chosen to fill series, and some have never been made.", "series": ["Loss of hmds from MH2(hmds) as a radical, in the gas", "Loss of X from AlH2X as a radical, in the gas", "Loss of hmds from Al(hmds)Z2 as a radical, in the gas"], "method": {"program": "The DFT code, in Gaussian basis sets, with all electrons and scalar relativity (X2C).", "structures": "Shapes, conformers and spins were searched with the learned potential OrbMol-v2. The lowest few of each spin were then relaxed in PBE0-D3(BJ), which also gave the harmonic vibrations. That used x2c-TZVPPall on C and H, and the energies' basis on other atoms.", "energies": "Single points on those structures, each with a search for lower electronic states, in x2c-TZVPPall (quadruple zeta from K on) with added diffuse functions, and with no counterpoise correction. Open shells are unrestricted, and so is a singlet where that lowers it. Each species has the spin that is lowest in ωB97M-V, which is the main method. ωB97M(2) is a double hybrid.", "CCSD(T)": "On restricted Hartree–Fock orbitals, in x2c-TZVPPall, plus MP2's change on going to x2c-QZVPPall with added diffuse functions. Hf to Hg instead have cc-pwCVTZ-PP and cc-pwCVQZ-PP, with core potentials. The valence is correlated, with any shells just under it, and the rest is frozen. It isn't extrapolated to a complete basis.", "thermal_terms": "An ideal gas at 1 bar, of rigid rotors with PBE0-D3(BJ)'s unscaled harmonic vibrations. The entropy of modes under about 100 cm⁻¹ is damped by Grimme's formula. Only one conformer counts, so entropies and free energies of floppy molecules are rough. All the methods share these terms, and the spin–orbit shift.", "charges_and_bond_orders": "Intrinsic charges and spin populations come from the DFT code's own form of intrinsic atomic orbitals, and bond orders are Wiberg–Mayer indices in similar orbitals.", "spin_orbit_coupling": "Only degenerate radicals' first-order lowering is counted, from their PBE0 orbitals, or for a free atom from the DFT code's built-in PBE atom."}, "check_against_measurements": "This reaction counts as unchecked, as the check had too few cases like it. On 36 measured main-group bond enthalpies (nearly all to H, halogens or alkyls, and none of them to Ga or In), ωB97M-V is off by a mean of 10 kJ/mol (3.1%), and passes the marks that were set beforehand.", "check_of_the_search": "Of 139 random reactions that were searched again, with 2.5 times the effort and other random starts, 0 of 263 species and 2 of 32 saddles came out over 4 kJ/mol lower. The largest fall in a barrier was 41 kJ/mol (13%). The reaction enthalpies moved by a mean of 0.1 kJ/mol (0.04%). That leaves out 1 whose repeat hadn't ended.", "products_less_reactants": {"enthalpy_at_298_K_kJ_per_mol": {"ωB97M-V": 475.4, "PBE0-D3(BJ)": 447.4, "r²SCAN-D4": 438.0, "ωB97M(2)": 473.8, "CCSD(T)": 471.7}, "agreement": "The 5 values agree on its sign. They span 37 kJ/mol, or 8% of ωB97M-V's.", "its_parts_kJ_per_mol": {"ωB97M-V electronic energy": 488.7, "spin–orbit shift": 0.0, "PBE0-D3(BJ) zero-point energy": -18.5, "heating to 298 K": 5.2}, "PBE0-D3(BJ)_entropy_at_298_K_J_per_mol_K": 188, "ωB97M-V_Gibbs_energy_at_1_bar_kJ_per_mol": {"298 K": 419, "500 K": 381, "700 K": 344}, "D3(BJ)_dispersion's_part_of_PBE0's_value_kJ_per_mol": 17.8}, "the_broken_bond_in_PBE0-D3(BJ)": {"ligand": "hmds", "distances_Å": {"Al–N": 1.791}, "bond_order": 0.88, "relaxed_force_constant_N_per_m": 340, "ligand's_intrinsic_charge_e": -0.39, "ligand's_Bader_charge_e": -0.81, "electronic_energy_to_part_the_unrelaxed_fragments_kJ_per_mol": 470, "their_relaxation_afterwards_kJ_per_mol": {"the rest": -1, "the ligand": -10}}, "ceilings_on_the_rate": {"method": "A rough ceiling, as no path was searched: the equilibrium constant, times the rate at which the two products would rejoin if every collision of hard spheres 5 Å across did so, and at most kT/h. A barrier to rejoining, a change of spin or the need to line up makes the real rate lower, perhaps by powers of ten. It's the forward rate alone, in the high-pressure limit, so a small molecule at a reactor's pressure can be far slower, and a surface far faster. The rates aren't checked against measurements, and an error of 10 kJ/mol changes one 8-fold at 300 °C. The methods share their entropies, whose error can be tenfold too, and isn't in the spread.", "200 °C": {"log10_of_the_rate_per_s": {"ωB97M-V": -32.8, "PBE0-D3(BJ)": -29.7, "r²SCAN-D4": -28.6, "ωB97M(2)": -32.6, "CCSD(T)": -32.4}, "spread_across_methods_in_powers_of_ten": 4.1, "in_ωB97M-V": {"set_by": "the products' parting", "ΔH_kJ_per_mol": 475, "log10_of_the_prefactor_of_exp(−ΔH/RT)_per_s": 19.6}}, "300 °C": {"log10_of_the_rate_per_s": {"ωB97M-V": -23.7, "PBE0-D3(BJ)": -21.1, "r²SCAN-D4": -20.3, "ωB97M(2)": -23.5, "CCSD(T)": -23.3}, "spread_across_methods_in_powers_of_ten": 3.4, "in_ωB97M-V": {"set_by": "the products' parting", "ΔH_kJ_per_mol": 474, "log10_of_the_prefactor_of_exp(−ΔH/RT)_per_s": 19.5}}, "400 °C": {"log10_of_the_rate_per_s": {"ωB97M-V": -17.3, "PBE0-D3(BJ)": -15.1, "r²SCAN-D4": -14.4, "ωB97M(2)": -17.2, "CCSD(T)": -17.0}, "spread_across_methods_in_powers_of_ten": 2.9, "in_ωB97M-V": {"set_by": "the products' parting", "ΔH_kJ_per_mol": 473, "log10_of_the_prefactor_of_exp(−ΔH/RT)_per_s": 19.4}}}, "species": [{"species": "AlH2(hmds)", "name": "(bis(trimethylsilyl)amido)dihydridoaluminium", "formula": "C6H20AlNSi2", "spin": "singlet", "starts_relaxed": {"by the learned potential": 32, "by DFT, until clearly higher": 1}, "in_PBE0-D3(BJ)": {"bonds_to_the_centre": [{"ligand": "H", "count": 2, "distances_Å": {"Al–H": 1.582}, "bond_order": 0.91, "relaxed_force_constant_N_per_m": 211, "ligand's_intrinsic_charge_e": -0.23}, {"ligand": "hmds", "count": 1, "distances_Å": {"Al–N": 1.791}, "bond_order": 0.88, "relaxed_force_constant_N_per_m": 340, "ligand's_intrinsic_charge_e": -0.39}], "angles_degrees": {"H–Al–H": [120], "H–Al–N": [120]}, "centre's_charge_e": {"intrinsic": 0.85, "Bader": 2.29}, "dipole_moment_D": 0.84, "highest_filled_level_eV": -7.11, "orbital_gap_eV": 6.15, "zero_point_energy_kJ_per_mol": 637.4, "entropy_at_298_K_J_per_mol_K": 555, "strongest_harmonic_infrared_bands_[cm⁻¹,km/mol]": [[802, 292], [860, 171], [943, 435], [955, 639], [1926, 353]], "atoms_Å": "Al 0.000 0.000 0.000; H -0.247 0.734 -1.379; H 0.243 -1.563 0.035; C -0.967 3.769 1.441; Si 0.508 2.617 1.480; C 1.539 2.928 -0.056; C 1.591 3.032 2.953; N 0.008 0.944 1.522; Si -0.484 0.160 3.003; C -1.545 1.298 4.048; C -1.532 -1.344 2.601; C 0.998 -0.406 3.997; H -1.598 3.549 0.577; H -1.580 3.672 2.338; H -0.645 4.811 1.365; H 2.394 2.249 -0.117; H 0.961 2.831 -0.976; H 1.937 3.946 -0.021; H 1.900 4.079 2.892; H 2.495 2.418 2.956; H 1.088 2.894 3.911; H -2.453 1.584 3.511; H -1.848 0.775 4.959; H -1.031 2.211 4.349; H -1.926 -1.765 3.530; H -2.391 -1.086 1.975; H -0.966 -2.128 2.096; H 0.681 -0.939 4.898; H 1.616 -1.086 3.406; H 1.623 0.433 4.306"}}, {"species": "AlH2", "name": "aluminium dihydride", "formula": "H2Al", "spin": "doublet", "⟨S²⟩_in_ωB97M-V": 0.751, "starts_relaxed": {"by the learned potential": 8, "by DFT, until clearly higher": 3}, "in_PBE0-D3(BJ)": {"bonds_to_the_centre": [{"ligand": "H", "count": 2, "distances_Å": {"Al–H": 1.601}, "bond_order": 0.94, "relaxed_force_constant_N_per_m": 193, "ligand's_intrinsic_charge_e": -0.22}], "angles_degrees": {"H–Al–H": [118]}, "centre's_charge_e": {"intrinsic": 0.43, "Bader": 1.45}, "centre's_intrinsic_spin_population": 0.88, "dipole_moment_D": 0.42, "highest_filled_level_eV": -5.61, "orbital_gap_eV": 3.4, "zero_point_energy_kJ_per_mol": 26.5, "entropy_at_298_K_J_per_mol_K": 214, "strongest_harmonic_infrared_bands_[cm⁻¹,km/mol]": [[760, 200], [1815, 93], [1857, 324]], "atoms_Å": "Al 0.000 0.000 0.000; H -0.313 0.909 1.281; H 1.532 -0.259 -0.386"}}, {"species": "hmds", "name": "bis(trimethylsilyl)aminyl radical", "formula": "C6H18NSi2", "smiles": "C[Si](C)(C)[N][Si](C)(C)C", "spin": "doublet", "⟨S²⟩_in_ωB97M-V": 0.754}], "run_times": ["search over shapes, conformers and spins, with the learned potential OrbMol-v2, 3 runs (3 to 30 atoms): 13 to 334 s each on 4 vCPUs (AMD EPYC, Intel Xeon).", "PBE0-D3(BJ) relaxations and vibrations, in the DFT code (30 atoms): 197 s on 16 vCPUs (Intel Xeon).", "single points in four functionals, with PBE0's charges and bond orders, in the DFT code (30 atoms): 205 s on 16 vCPUs (Intel Xeon).", "PBE0-D3(BJ) relaxations and vibrations, in the DFT code (3 atoms): 16 s on 4 vCPUs (AMD EPYC).", "single points in four functionals, with PBE0's charges and bond orders, in the DFT code (3 atoms): 10 s on 4 vCPUs (AMD EPYC).", "PBE0-D3(BJ) relaxations and vibrations, in the DFT code (27 atoms): 251 s on 8 vCPUs (AMD EPYC).", "single points in four functionals, with PBE0's charges and bond orders, in the DFT code (27 atoms): 218 s on 8 vCPUs (AMD EPYC).", "CCSD(T) in a triple-zeta basis, and MP2 in a quadruple-zeta one, in the DFT code, 2 runs (27 to 30 atoms): 41 to 80 s each on one H200.", "CCSD(T) in a triple-zeta basis, and MP2 in a quadruple-zeta one, in the DFT code (3 atoms): 10 s on 4 vCPUs (AMD EPYC).", "PBE0-D3(BJ) single points of the two unrelaxed fragments, in the DFT code (27 atoms): 17 s on 8 vCPUs (AMD EPYC)."]}